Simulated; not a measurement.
{"formula": "CoCmO3", "space_group": "R-3c", "property": "band gap", "method": {"name": "HSE06, without phonons or spin–orbit coupling, but for the values that name the coupling", "program": "dft", "known_error": "We have no test on such magnets, and in our tests on four magnetic dioxides of actinides HSE06 missed the measured gap by 0.3 eV on average."}, "notes": ["If this gap lies between the filled and the empty d levels of Co, HSE06 may overstate it, since in pyrite it sets such levels over 1 eV farther apart than GW does (Zhang and Jiang, 2021, Front. Chem. 9, 747972).", "That is with the moments along c, and is only an estimate, since a magnet's band edges may be other states in the two methods.", "Coordinates of k are in the reciprocal axes of the conventional cell.", "The remaining notes are on the crystal's structure and ground state.", "Nearly all the compounds of Cm from which the hull is built are copies of like elements' compounds, so a missing competing phase is likelier than usual.", "r²SCAN+U can choose the wrong magnetic order, or give one to a crystal that really has none."], "caution": "The crystal's structure or ground state is in some doubt; see the notes after the results.", "structure": {"cell": {"a": 5.409, "c": 12.743}, "sites": [["Co", "6b", 0, 0, 0], ["Cm", "6a", 0, 0, 0.25], ["O", "18e", 0.4296, 0, 0.25]], "relaxed_in": "r²SCAN+U (U = 2.3 eV on Co)", "starting_structure": "a guess, made by putting other elements into another crystal's structure, with its cell estimated from like compounds, by learned potentials and a fit to DFT's volumes"}, "values": {"band_gap_eV": 2.67, "gap_type": "direct", "valence_top_at": "zone-boundary point k = (0, 0.5, 1)", "conduction_bottom_at": "zone-boundary point k = (0, 0.5, 1)", "least_direct_gap_eV": 2.67, "band_gap_with_spin_orbit_eV": 2.13, "sizes_of_the_largest_moments_within_atomic_spheres_μB": {"Cm": 6.42}}, "ground_state": {"method": "r²SCAN+U", "program": "dft", "energy_above_hull_meV_per_atom": 40, "band_gap_eV": 1.32, "band_gap_with_spin_orbit_eV": 0.78, "magnetic_order": "antiferromagnetic"}, "notes_on_the_results": {"notes": ["The gap with spin–orbit coupling is HSE06's, less the 0.54 eV that the coupling takes from the gap in r²SCAN+U on this structure.", "The remaining notes are on the crystal's structure and ground state.", "One compound that might be among its lowest competing phases, Co₃Cm₄O₁₀ (structure by analogy, space group P2_1/c, with 68 atoms in its primitive cell), went uncalculated, so the energy above the hull may be too low.", "Another structure of this formula, one built by analogy with a form of NdCoO₃, in space group Pnma, lies 14 meV per atom below the crystal."]}, "run_times": {"this_property": ["HSE06 single point with band energies (10 atoms, 4×4×4 k-mesh, bands at 2 k-points, spin-polarised): 56 s on 16 vCPUs (Intel Xeon)."]}}